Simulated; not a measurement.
{"formula": "Re2Co21B6", "space_group": "Fm-3m", "property": "electric field gradients and quadrupole couplings", "method": {"name": "r²SCAN", "program": "dft", "known_error": "In our tests on 74 crystals, none a known magnet or with a U, 83 quadrupole couplings lay typically 10% from the measured ones, but small ones can be far off, and in four salts with nearly degenerate d orbitals Fe's Mössbauer splittings were mostly 1.6 to 3 times too large."}, "notes": ["The gradients are for atoms at rest. Vzz is the tensor's principal value of largest size. A coupling is the size of eQVzz/h, for the isotope's tabulated quadrupole moment Q (Stone, IAEA, INDC(NDS)-0833, 2021). A site's number counts its element's sites in the structure's order.", "Spin–orbit coupling is left out, which can move the gradients at and beside Re. In our tests it moved some heavy elements' by next to nothing, and Bi's in Bi₂Se₃ by over half.", "The gradients are those of the magnetic state, whose order, uneven filling of the orbitals or slight distortion can give a site a gradient or an asymmetry that the structure's symmetry forbids. Where it makes a site's atoms differ, the largest is given. An NQR line leaves out the hyperfine field of that order, which would split it.", "The remaining notes are on the crystal's structure and ground state.", "r²SCAN puts the magnetic metals Cr, Fe and Co too low in energy beside many of their compounds, so one that has been made can seem unstable, most of all where that element is among its competing phases.", "r²SCAN can give a metal moments that are too large, or that the real one lacks, and can choose the wrong order."], "caution": "Some of these results are doubtful; see the notes after them.", "values": {"sites": {"Re": {"Vzz_1e21_V_per_m2": 0.0}, "Co1": {"Vzz_1e21_V_per_m2": 0.0}, "Co2": {"Vzz_1e21_V_per_m2": 5.36, "asymmetry": 0.0, "isotope": "59Co", "quadrupole_coupling_size_MHz": 54.4, "highest_NQR_line_MHz": 11.7}, "Co3": {"Vzz_1e21_V_per_m2": 3.25, "asymmetry": 0.78, "isotope": "59Co", "quadrupole_coupling_size_MHz": 33.0, "highest_NQR_line_MHz": 6.61}, "B": {"Vzz_1e21_V_per_m2": 0.38, "asymmetry": 0.0, "Vzz_axis": "along ⟨100⟩", "isotope": "11B", "quadrupole_coupling_size_MHz": 0.371, "highest_NQR_line_MHz": 0.185}}}, "structure": {"cell": {"a": 10.379}, "sites": [["Re", "8c", 0.25, 0.25, 0.25], ["Co", "4a", 0, 0, 0], ["Co", "32f", 0.3815, 0.3815, 0.3815], ["Co", "48h", 0, 0.1711, 0.1711], ["B", "24e", 0.2755, 0, 0]], "relaxed_in": "r²SCAN", "starting_structure": "a measured one from the Crystallography Open Database"}, "ground_state": {"method": "r²SCAN", "program": "dft", "energy_above_hull_meV_per_atom": 34, "magnetic_order": "ferromagnetic"}, "notes_on_the_results": {"notes": ["Among the atoms of B, Vzz lies along 3 different directions.", "By Löwdin's projections, B's p orbital along the axis of Vzz holds 0.96 electrons, and the two across it 1.00 each on average. These counts move charge from anions to cations, so they compare only between sites with like neighbours, and to about 0.03 electron. In our tests an imbalance of under 0.2 electron followed the gradient poorly.", "At Co2 and Co3, a coarser mesh of k-points may change the gradient by up to a quarter, or by 0.04 × 10²¹ V/m² where it is small."]}, "run_times": {"this_property": ["r²SCAN single point with electric field gradients, 2 runs (29 atoms, spin-polarised): 4.3 min (6×6×6 k-mesh) and 5.6 min (7×7×7 k-mesh) on 16 vCPUs (AMD EPYC).", "r²SCAN single point (29 atoms, 7×7×7 k-mesh, spin-polarised): 5.8 min on 16 vCPUs (AMD EPYC).", "Together these used 4.2 vCPU-hours."]}}